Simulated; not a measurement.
{"formula": "NbCrGa", "space_group": "Amm2", "property": "band gap", "method": {"name": "HSE06, without phonons or spin–orbit coupling", "program": "dft", "known_error": "In our tests HSE06 closed several narrow gaps, of up to 0.3 eV, and an optical one of 0.75 eV. A zero can also be false where the real crystal has a lower symmetry."}, "notes": ["The remaining notes are on the crystal's structure and ground state.", "r²SCAN puts the magnetic metals Cr, Fe and Co too low in energy beside many of their compounds, so one that has been made can seem unstable, most of all where that element is among its competing phases.", "r²SCAN can give a metal moments that are too large, or that the real one lacks, and can choose the wrong order."], "caution": "Some of these results are doubtful; see the notes after them.", "structure": {"cell": {"a": 8.038, "b": 5.034, "c": 8.946}, "sites": [["Nb", "4c", 0.184, 0, 0], ["Nb", "4c", 0.3095, 0, 0.3388], ["Cr", "4c", 0.2394, 0, 0.6771], ["Cr", "4d", 0, 0.2409, 0.2494], ["Ga", "2a", 0, 0, 0.4944], ["Ga", "2b", 0.5, 0, 0.8416], ["Ga", "4e", 0.5, 0.2453, 0.0863]], "relaxed_in": "r²SCAN", "starting_structure": "a calculated one from the Alexandria database"}, "values": {"band_gap_eV": 0.0}, "ground_state": {"method": "r²SCAN", "program": "dft", "energy_above_hull_meV_per_atom": 127, "band_gap_eV": 0.0, "magnetic_order": "antiferromagnetic"}, "notes_on_the_results": {"notes": ["The moments change markedly in HSE06: one on Cr is 2.82 μB, against 1.99 μB in r²SCAN.", "In a metal a hybrid usually overstates the moments of d electrons, so the larger moment needn't be the right one.", "The remaining notes are on the crystal's structure and ground state.", "In its magnetic order, a distortion strains the crystal by up to 0.5% and shifts atoms by up to 0.03 Å, which is averaged out in the structure that is given."]}, "run_times": {"this_property": ["HSE06 single point with band energies (24 atoms, 54 k-points, bands at 14 k-points, spin-polarised): 4.7 min on 32 vCPUs (Intel Xeon).", "HSE06 single point (24 atoms, 54 k-points, spin-polarised): 2.4 min on 32 vCPUs (Intel Xeon).", "Together these used 3.8 vCPU-hours."]}}